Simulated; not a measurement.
{"formula": "Cs9Fe2O8", "space_group": "C2/c", "property": "Bader charges", "method": {"name": "r²SCAN+U (U = 2.5 eV on Fe), with Bader's analysis of the density", "program": "our DFT code", "known_error": "In our tests on over 100 crystals, our DFT code's and VASP's mean charges of an element differed by 0.01 e in the median, and by about 0.3 e at most, in perchlorates, where our DFT code's match a calculation with all the electrons."}, "notes": ["A Bader charge is not an oxidation state: in a salt it's usually smaller, and in an alloy it also counts how the atoms share the space.", "Our own script averages the atoms' charges, and gives any maximum of the density on a bond between two like atoms of a non-metal or metalloid to those atoms.", "Electrons between the atoms, as in an electride, count as an atom's unless the density has a maximum there.", "The remaining notes are on the crystal's structure and ground state.", "r²SCAN+U can choose the wrong magnetic order, or give one to a crystal that really has none."], "caution": "The crystal's structure or ground state is in some doubt; see the notes after the results.", "values": {"mean_charges_e": {"Cs": 0.79, "Fe": 1.7, "O": -1.32}, "mean_basin_volumes_Å3": {"Cs": 35.6, "Fe": 9.7, "O": 18.1}}, "structure": {"cell": {"a": 23.58, "b": 6.965, "c": 11.812, "beta": 91.46}, "sites": [["Cs", "4e", 0, 0.1828, 0.25], ["Cs", "8f", 0.0578, 0.3643, 0.8882], ["Cs", "8f", 0.0996, 0.1472, 0.5524], ["Cs", "8f", 0.1991, 0.0234, 0.7979], ["Cs", "8f", 0.2122, 0.5009, 0.444], ["Fe", "8f", 0.1309, 0.3905, 0.1792], ["O", "8f", 0.0591, 0.4732, 0.1293], ["O", "8f", 0.1178, 0.2831, 0.3221], ["O", "8f", 0.1679, 0.2091, 0.0912], ["O", "8f", 0.176, 0.389, 0.6821]], "relaxed_in": "r²SCAN+U (U = 2.5 eV on Fe)", "starting_structure": "a calculated one from the Open Quantum Materials Database"}, "ground_state": {"method": "r²SCAN+U", "program": "our DFT code", "energy_above_hull_meV_per_atom": 8, "magnetic_order": "ferromagnetic", "kind_of_order_is_decided_in_this_method": false}, "notes_on_the_results": {"notes": ["The remaining notes are on the crystal's structure and ground state.", "The magnetic order is undecided, since the lowest states are too close to rank with confidence.", "The ground state's Fermi level lies less than 0.1 eV below a gap of about 1.6 eV, with 2 holes between them for every 38 atoms.", "The crystal comes out as a metal with its U, which suits insulators: a U favours moments, and an order of charges or orbitals that would open a gap can be missed."]}, "run_times": {"this_property": ["Our DFT code, r²SCAN+U single point with Bader charges (38 atoms, 120 k-points, spin-polarised): 4.4 min on 16 vCPUs (AMD EPYC)."]}}